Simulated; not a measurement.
{"formula": "LuAsP4", "space_group": "P2_1/m", "property": "band gap", "method": {"name": "HSE06, without phonons or spin–orbit coupling, but for the values that name the coupling", "program": "dft", "known_error": "In our tests on 27 semiconductors to which it gave under 1 eV, HSE06 missed the measured gap by 0.2 eV on average."}, "notes": ["HSE06's band edges were sought on its k-mesh, at points where the ground state's bands lie at or near their edges, and where its own levels pointed to a narrower gap. So a place that symmetry doesn't fix is usually taken from those bands, and is only rough.", "Coordinates of k are in the reciprocal axes of the conventional cell."], "values": {"band_gap_eV": 0.77, "gap_type": "indirect", "valence_top_at": "zone-boundary point k = (0.5, 0, 0)", "conduction_bottom_at": "near k = (0, 0.15, 0.5)", "least_direct_gap_eV": 1.14, "least_direct_gap_at": "near k = (0, 0.18, 0.5)", "band_gap_with_spin_orbit_eV": 0.77}, "structure": {"cell": {"a": 4.953, "b": 9.42, "c": 5.342, "beta": 102.05}, "sites": [["Lu", "2e", 0.0161, 0.25, 0.1569], ["As", "2e", 0.746, 0.25, 0.6144], ["P", "4f", 0.2851, 0.0257, 0.9053], ["P", "4f", 0.3825, 0.0904, 0.5455]], "relaxed_in": "r²SCAN", "starting_structure": "a calculated one, made by putting other elements into a structure from the Materials Project or the Crystallography Open Database and relaxing it with the learned potential PET-OMat"}, "ground_state": {"method": "r²SCAN", "program": "dft", "energy_above_hull_meV_per_atom": 27, "band_gap_eV": 0.44, "magnetic_order": "none"}, "notes_on_the_results": {"notes": ["Spin–orbit coupling doesn't change the gap in r²SCAN on this structure, and so is taken not to change HSE06's."]}, "run_times": {"this_property": ["HSE06 single point with band energies (12 atoms, 72 k-points, bands at 9 k-points): 36 s on 16 vCPUs (Intel Xeon).", "r²SCAN+SOC single point with band energies (12 atoms, 60 k-points, with a search for the band edges over many further k-points): 46 s on 16 vCPUs (Intel Xeon).", "Together these used 22 vCPU-minutes.", "Of these, the runs added for a study of the band edges with spin–orbit coupling (methods run: r²SCAN+SOC) used 12 vCPU-minutes.", "A calculation may also rest on runs that weren't added for it."]}}